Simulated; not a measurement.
{"formula": "La3CuGeSe7", "space_group": "P6_3", "property": "the band gap in LAK, TASK, mTASK or HLE17, semilocal stand-ins for a hybrid", "method": {"name": "a meta-GGA made for gaps, starting from the crystal as relaxed in r²SCAN+rVV10", "program": "VASP 6.6.1", "settings": {"functional": "TASK"}, "run_in": "TASK", "in_general": "Each meta-GGA is self-consistent on the ground state's structure and magnetic order, without spin–orbit coupling. Against measured gaps, our mean signed errors for s–p semiconductors and for insulators over 4.5 eV were: TASK +0.1 and −0.5 eV, mTASK +0.4 and +0.5, LAK −0.2 and −2.4, HLE17 −0.3 and −1.7, and r²SCAN −0.6 and −2.5. All were low for oxides with empty d shells, and TASK averaged −0.7 in oxides and fluorides. VASP gives the levels, and our own scripts find the band edges. Any check in GPAW calls Libxc through a wrapper of our own for LAK and HLE17, and makes some of its PAW files afresh."}, "structure": {"cell": {"a": 10.718, "c": 6.154}, "sites": [["La", "6c", 0.1306, 0.3562, 0], ["Cu", "2a", 0, 0, 0.0274], ["Ge", "2b", "1/3", "2/3", 0.4147], ["Se", "2b", "1/3", "2/3", 0.7924], ["Se", "6c", 0.0926, 0.2524, 0.5165], ["Se", "6c", 0.1006, 0.5797, 0.2644]], "relaxed_in": "r²SCAN+rVV10", "starting_structure": "a measured one from the Crystallography Open Database"}, "values": {"band_gap_in_TASK_in_eV": 1.92, "excess_of_the_least_direct_gap_over_the_band_gap_in_TASK_in_eV": 0.03}, "notes_on_the_results": {"notes": ["Band gap in TASK, by VASP, on the structure that r²SCAN+rVV10 gave: 1.92 eV, indirect, from a point near k = (0, 0, 0.14) to a point near k = (0, 0, 0.35). At their nearest, the two edges' k-points lie 0.22 Å⁻¹ apart. The least direct gap is 1.95 eV, at a point near k = (0, 0, 0.33). Here k is in the reciprocal axes of the conventional cell.", "Band gap in r²SCAN+rVV10 itself, by our DFT code in the ground state: 1.53 eV, indirect, from a point near k = (0, 0, 0.14) to a point near k = (0, 0, 0.35)."]}, "run_times": {"this_calculation": ["VASP, TASK ground state and band-edge search (24 atoms, 36 k-points): 2.4 h on 16 vCPUs (Intel Xeon)."]}}